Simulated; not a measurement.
{"formula": "Y4CoPt", "space_group": "C2/c", "property": "magnetic ground state among collinear orders", "method": {"name": "r²SCAN", "program": "dft", "known_error": "On metals of V to Ni other than oxides and halides in our tests, it told rightly whether a magnet has a net moment or is an antiferromagnet in 82 of 96, made strong magnets' net moments 14% too large on average, and gave moments to 13 of 22 that have no magnetic order. Its competing phases and elements may have used any of our builds. Put on one zero, their energies agreed within 0.13 meV per atom in nine of ten, but about one magnetic run in fifty ended in another state."}, "notes": ["The moments are spins alone, and a site's is that within a sphere whose radius is about 0.4 of its atom's shortest bond.", "A label such as Y1 counts that element's sites, in the structure's order.", "The values with spin–orbit coupling rest on a further run, with no atom moved and the spins started along c. All the others leave it out.", "r²SCAN puts the magnetic metals Cr, Fe and Co too low in energy beside many of their compounds, so one that has been made can seem unstable, most of all where that element is among its competing phases.", "Plain r²SCAN's moments in the antiferromagnetic metals that we tested were about right where the measured ones are large, but 1 to 2 μB too high where those are about 2 μB or less. Plain r²SCAN also gives moments, small or large, to many metals that have no magnetic order."], "caution": "Some of these results are doubtful; see the notes after them.", "structure": {"cell": {"a": 8.892, "b": 13.054, "c": 6.318, "beta": 123.96}, "sites": [["Y", "8f", 0.1267, 0.1758, 0.0989], ["Y", "8f", 0.2032, 0.438, 0.2706], ["Co", "4e", 0, 0.9999, 0.25], ["Pt", "4e", 0, 0.6353, 0.25]], "relaxed_in": "r²SCAN", "starting_structure": "a calculated one from the Alexandria database"}, "values": {"magnetic_order": "antiferromagnetic", "kind_of_order_is_decided_in_this_method": true, "net_moment_μB_per_formula_unit": 0.0, "site_moments_μB": {"Y1": [0.19, -0.19], "Y2": [0.12, -0.12], "Co": [1.15, -1.15]}, "with_spin_orbit": {"sizes_of_spin_moments_μB": {"Y": 0.15, "Co": 1.14}}, "without_it_on_the_same_k_points": {"sizes_of_spin_moments_μB": {"Y": 0.16, "Co": 1.15}}, "list_of_orders": [{"order": "the ground state's order (spins opposed in none of the Co–Co pairs at 3.15 Å and half at 7.51 Å)", "energy_meV_per_magnetic_atom": -14.0}, {"order": "parallel spins on Co", "energy_meV_per_magnetic_atom": 0}, {"order": "spins opposed in none of the Co–Co pairs at 3.15 Å and 3/4 at 7.51 Å", "energy_meV_per_magnetic_atom": 19.6}, {"order": "spins opposed in all of the Co–Co pairs at 3.15 Å and half at 7.51 Å", "energy_meV_per_magnetic_atom": 64}]}, "ground_state": {"method": "r²SCAN", "program": "dft", "energy_above_hull_meV_per_atom": 64}, "notes_on_the_results": {"notes": ["By their coarse meshes of k-points, the list's energies can be several meV off.", "Spins are parallel out to 7.50 Å, and opposed in all of the Co–Co pairs at 7.53 Å and in none at 7.59 Å. The spins form alternating (010) layers, 6.5 Å apart.", "This is the lowest state found from ten collinear starts. The list's distances and energies, per Co, are from rougher runs with fewer k-points, on the structure relaxed from parallel spins. With the two compared states relaxed and with the full k-points, this state lies 15.3 meV per Co below the state whose large Co spins are parallel. The list leaves out further states, from +72 up."]}}